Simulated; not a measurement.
{"formula": "Pb2CoWO6", "space_group": "C2/m", "property": "surface energy and band edges", "of": {"face": "(2 0 -1)", "termination": "half a plane of O, with half a plane of W at 0.83 Å, half a plane of O at 1.66 Å and PbO2 at 2.06 Å beneath it as cut"}, "method": {"name": "r²SCAN+U (U = 2.3 eV on Co and 3 eV on W) on a slab", "program": "dft"}, "notes": ["The cut isn't flat, but goes round some atoms.", "The cut breaks 10.8 Pb–O (2.59 to 2.85 Å), 7.2 W–O (1.93 Å) and 3.6 Co–O (2.11 Å) bonds per nm², besides 18.1 Pb–O (3.03 to 3.12 Å) contacts, for the two new faces together.", "The slab is bare and stoichiometric. A learned potential (PET-OMat) chose its cut and starting positions, from which r²SCAN+U relaxed it.", "The values leave out spin–orbit coupling.", "The remaining notes are on the crystal's structure and ground state.", "In our tests on oxides, the gap in r²SCAN with a U missed measured ones by 0.5 eV on average, and was about as often too wide as too narrow.", "r²SCAN+U can choose the wrong magnetic order, or give one to a crystal that really has none."], "caution": "Some of these results are doubtful; see the notes after them.", "values": {"surface_energy_J_per_m2": null, "ionisation_energy_eV": null, "electron_affinity_eV": null}, "structure": {"cell": {"a": 9.746, "b": 5.647, "c": 5.71, "beta": 125.49}, "sites": [["Pb", "4i", 0.25, 0, 0.7391], ["Co", "2a", 0, 0, 0], ["W", "2d", 0, 0.5, 0.5], ["O", "4i", 0.2623, 0, 0.2042], ["O", "8j", 0.034, 0.2596, 0.2976]], "relaxed_in": "r²SCAN+U (U = 2.3 eV on Co and 3 eV on W)", "starting_structure": "a calculated one from the Materials Project", "slab": {"atoms": 60, "thickness_A": 13.9, "surface_cell": {"a": 5.65, "b": 9.81, "gamma": 90.0}}}, "ground_state": {"method": "r²SCAN+U", "program": "dft", "energy_above_hull_meV_per_atom": 19, "magnetic_order": "antiferromagnetic"}, "notes_on_the_results": {"notes": ["More than 3.5 Å below the face, neighbouring atoms move 0.7 Å against each other as the slab relaxes, so it may no longer be a piece of this crystal. So its figures are unreliable, and none is given as a value.", "In the slab, the orbitals that have a U started from the crystal's own filling. The free atoms were slightly shaken. Some or all of the outer Co ions ended in another filling than the crystal's. The outer ions' other fillings weren't searched, and one may lie lower."], "on_the_method": {"known_error": "None applies, since it gives no value."}}, "run_times": {"this_property": ["The learned potential PET-OMat, first guess at the structure, which DFT may not use (20 atoms): 13 s on 4 vCPUs (AMD EPYC).", "The learned potential PET-OMat, screening and relaxations of candidate slabs, 4 runs: from 3.1 min (at most 96 atoms, 1 face) to 8.2 min (at most 200 atoms, 3 faces) on 16 vCPUs, summing to 20 min.", "r²SCAN+U relaxation in a fixed cell, 8 runs (spin-polarised): from 59 s (20 atoms, 72 k-points, 6 steps) to 19 min (80 atoms, 6 k-points, cell with vacuum, 16 steps) on 16 vCPUs (AMD EPYC), summing to 56 min.", "r²SCAN+U single point, 9 runs (spin-polarised): from 15 s (20 atoms, 72 k-points) to 3.6 min (120 atoms, 8 k-points, cell with vacuum) on 16 vCPUs (AMD EPYC), summing to 13 min.", "r²SCAN+U single point with band energies (120 atoms, 8 k-points, bands at 22 k-points, spin-polarised, cell with vacuum): 11 min on 16 vCPUs (AMD EPYC).", "r²SCAN+U single point with band energies (20 atoms, 30 k-points, bands at 1 k-point, spin-polarised): 23 s on 4 vCPUs (AMD EPYC).", "HSE06 single point with band energies (20 atoms, 30 k-points, bands at 3 k-points, spin-polarised): 90 s on 16 vCPUs (AMD EPYC).", "HSE06 single point, with its SCF unconverged (80 atoms, 3 k-points, spin-polarised, cell with vacuum): 8.9 min on 32 vCPUs (AMD EPYC).", "HSE06 single point (80 atoms, 3 k-points, spin-polarised, cell with vacuum): 3.1 h on 32 vCPUs (AMD EPYC).", "Together these used 132 vCPU-hours.", "These runs were for 4 cuts of its faces together."]}}